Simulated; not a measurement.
{"material": "amorphous Zn₄₂Zr₃₀In₂₈ oxide", "nominal_atomic_percent": {"In": 11.48, "O": 59.02, "Zn": 17.21, "Zr": 12.3}, "how_its_cells_were_made": "The learned potential PET-MAD-S 1.6 cooled 6 melts of about 102 atoms (starting temperature 3300 to 4000 K) at 74 to 250 K/ps, with its pressure corrected to DFT's, to 45% of their starting temperature, and then to 300 K in a few ps. VASP, in r²SCAN+rVV10 without spin, then relaxed each glass's atoms and volume at 0 K. Springs kept the hot anions from pairing. So fast a quench leaves more disorder than a real glass has, and the composition may really crystallise or unmix.", "cells": 6, "density": {"method": "The volume that VASP's r²SCAN+rVV10 gave after the learned potential's quench.", "known_error": "It was 4% from the measured density (root mean square) in 45 oxide glasses and dense films.", "g_per_cm3": 5.89}, "thermal_conductivity": {"method": "Calculated by the harmonic theory of Allen and Feldman, in r²SCAN+rVV10 without spin, by our plane-wave PAW DFT code. That relaxed each cell's atoms again at its volume, to 0.003 eV/Å, and found its force constants by perturbation theory, at 500 eV and Γ. They were interpolated to 4×4×4 wavevectors, with the long-ranged forces of the Born charges. A mode's diffusivity sums its couplings to the others by the heat flux, and we gave that sum's delta function a Gaussian's standard deviation of 0.95 to 1 meV, which is four spacings of the lower half of the modes. The modes have Bose–Einstein statistics, and the structure is frozen at every temperature. Anharmonicity, the long free paths of sound waves, any electrons' heat and a film's interfaces are left out.", "known_error": "It usually reads low, and it failed its check on films. For about 55 bulk oxide glasses at room temperature, it gave a median 0.8 of the measured value, and 0.65 to 1.1 for eight in ten. About a quarter of those were measured as diffusivities, which we multiplied by our own heat capacities. For 19 oxide and nitride films the median was 0.8 too, but that range was 0.5 to 1.6, and it predicted the changes between one laboratory's films no better than assuming none. In–Zn and In–Ga–Zn oxides read 0.45 to 0.75, and no oxide of Hf or Zr could be checked. Other temperatures are nearly unchecked, and the cold values can be much lower still, as Si₃N₄'s was at 100 K.", "numerical_tests": "In tests on three to fourteen oxide cells each, other k-points, a higher cutoff or HSE06 moved the value at 300 K by under 2%. Twice the atoms moved Al₂O₃'s by 2%, and SiO₂'s by −1 ± 8%. VASP's force constants, with our own sum, agreed within 3% in two cells.", "at_300_k_w_per_m_k": 0.861, "its_standard_error_over_the_cells": 0.01, "by_cell_at_300_k_w_per_m_k": {"1": 0.838, "2": 0.885, "3": 0.889, "4": 0.88, "5": 0.837, "6": 0.837}, "thermal_diffusivity_at_300_k_mm2_per_s": 0.334, "by_temperature_w_per_m_k": {"100 K": 0.469, "150 K": 0.626, "200 K": 0.735, "250 K": 0.81, "300 K": 0.861, "400 K": 0.923, "500 K": 0.956, "600 K": 0.976}}, "minimum_thermal_conductivity": {"method": "Cahill and Pohl's formula, for comparison, with the speeds of sound from Voigt's averages of VASP's r²SCAN+rVV10 elastic constants. For those a learned potential proposed how the ions follow a strain.", "known_error": "For about 75 oxides and nitrides, the value at 300 K was a median 1.0 times the measured one, and 0.7 to 1.6 for eight in ten. Such cells' Young's moduli average about a fifth under the measured ones, so the speeds are probably a tenth low.", "longitudinal_and_transverse_speeds_km_per_s": [5.3, 2.66], "at_300_k_w_per_m_k": 0.96, "at_high_temperature_w_per_m_k": 1.1}, "thermodynamics": {"method": "Our harmonic sums over the same r²SCAN+rVV10 modes of our DFT code, at constant volume.", "known_error": "They weren't checked against measurements. They leave out anharmonicity, expansion, the glass transition and the configurational entropy.", "heat_capacity_j_per_g_k": {"100 K": 0.195, "150 K": 0.286, "200 K": 0.354, "250 K": 0.403, "300 K": 0.437, "400 K": 0.48, "500 K": 0.504, "600 K": 0.518}, "vibrational_entropy_at_300_k_j_per_k_and_mole_of_atoms": 21.8, "zero_point_energy_mev_per_atom": 61.3}, "vibrations": {"method": "Our sums over the same harmonic r²SCAN+rVV10 modes and Allen–Feldman diffusivities of our DFT code, with the cells pooled. A participation ratio is 1 where all atoms share a mode's energy equally.", "known_error": "They weren't checked against measurements. In four cells of various glasses, VASP's wavenumbers agreed within about 5 cm⁻¹ (root mean square). So small a cell describes the lowest band poorly, and overstates a localised mode's participation ratio.", "columns": ["per cent of the modes", "their mean diffusivity in mm²/s", "per cent of the conductivity at 300 K", "their mean participation ratio at Γ", "per cent of the infrared intensity at Γ, by the Born charges of every cell"], "by_wavenumber_per_cm": {"0 to 50": [1.5, 0.968, 5.6, 0.21, 0.2], "50 to 100": [9.3, 0.462, 16.0, 0.29, 1.1], "100 to 150": [12.2, 0.411, 18.4, 0.32, 2.1], "150 to 200": [9.7, 0.402, 13.9, 0.38, 3.9], "200 to 250": [8.7, 0.323, 9.6, 0.39, 5.9], "250 to 300": [8.1, 0.256, 6.8, 0.39, 9.3], "300 to 350": [6.9, 0.229, 4.9, 0.33, 12.5], "350 to 400": [7.0, 0.245, 5.0, 0.3, 19.2], "400 to 450": [7.2, 0.269, 5.2, 0.3, 14.9], "450 to 500": [7.1, 0.269, 4.7, 0.29, 10.8], "500 to 550": [6.2, 0.242, 3.5, 0.27, 7.7], "550 to 600": [5.3, 0.252, 2.8, 0.25, 5.0], "600 to 650": [4.4, 0.23, 1.9, 0.2, 3.3], "650 to 700": [3.4, 0.186, 1.1, 0.14, 2.3], "700 to 750": [2.0, 0.114, 0.3, 0.09, 1.4], "750 to 800": [0.8, 0.039, 0.0, 0.04, 0.6], "800 to 850": [0.1, 0.076, 0.0, 0.04, 0.1]}}, "dielectric_response": {"method": "Perturbation theory in r²SCAN+rVV10 by our DFT code, on a shifted 2×2×2 mesh, with the ions' part from the harmonic modes at Γ. One soft mode can dominate that part in a cell, so these are medians over every cell.", "known_error": "These weren't themselves checked against measurements. In 356 oxide cells both constants were a median 2% above those of a method in VASP, whose static constant erred by about 25% against measured oxides. That one was 1.6 to 1.8 times too high for five of nine films with much La or Zr, and only 0.4 to 0.6 of the four highest measured constants, those of Nb₂O₅, SrTa₂O₆, LaLuO₃ and a bismuth borate.", "electronic_dielectric_constant": 4.37, "static_dielectric_constant": 17.5, "mean_born_charges_e": {"In": 3.31, "O": -2.32, "Zn": 2.15, "Zr": 4.98}}, "notes_on_the_results": {"remarks": ["1 of the 6 melts showed Bragg peaks at first, and ended amorphous only when cooled again, faster."]}, "run_times": ["r²SCAN+rVV10 relaxation, perturbation theory with a field and Allen–Feldman sums in our DFT code, 6 runs (98 to 105 atoms): 542 to 740 s each on 16 vCPUs (AMD EPYC)."]}